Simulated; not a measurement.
{"material": "amorphous Si₅₃Al₄₇ oxide", "nominal_atomic_percent": {"Al": 17.0, "O": 63.83, "Si": 19.17}, "how_its_cells_were_made": "The learned potential PET-MAD-S 1.6 cooled 6 melts of about 100 atoms (starting temperature 3700 to 4500 K) at 81 to 99 K/ps, with its pressure corrected to DFT's, to 45% of their starting temperature, and then to 300 K in a few ps. VASP, in r²SCAN+rVV10 without spin, then relaxed each glass's atoms and volume at 0 K. Springs kept the hot anions from pairing. So fast a quench leaves more disorder than a real glass has, and the composition may really crystallise or unmix.", "cells": 6, "density": {"method": "The volume that VASP's r²SCAN+rVV10 gave after the learned potential's quench.", "known_error": "It was 4% from the measured density (root mean square) in 45 oxide glasses and dense films.", "g_per_cm3": 2.54}, "thermal_conductivity": {"method": "Calculated by the harmonic theory of Allen and Feldman, in r²SCAN+rVV10 without spin, by our plane-wave PAW DFT code. That relaxed each cell's atoms again at its volume, to 0.003 eV/Å, and found its force constants by perturbation theory, at 500 eV and Γ. They were interpolated to 4×4×4 wavevectors, with the long-ranged forces of the Born charges. A mode's diffusivity sums its couplings to the others by the heat flux, and we gave that sum's delta function a Gaussian's standard deviation of 1.5 to 1.6 meV, which is four spacings of the lower half of the modes. The modes have Bose–Einstein statistics, and the structure is frozen at every temperature. Anharmonicity, the long free paths of sound waves, any electrons' heat and a film's interfaces are left out.", "known_error": "It usually reads low, and it failed its check on films. For about 55 bulk oxide glasses at room temperature, it gave a median 0.8 of the measured value, and 0.65 to 1.1 for eight in ten. About a quarter of those were measured as diffusivities, which we multiplied by our own heat capacities. For 19 oxide and nitride films the median was 0.8 too, but that range was 0.5 to 1.6, and it predicted the changes between one laboratory's films no better than assuming none. In–Zn and In–Ga–Zn oxides read 0.45 to 0.75, and no oxide of Hf or Zr could be checked. Other temperatures are nearly unchecked, and the cold values can be much lower still, as Si₃N₄'s was at 100 K.", "numerical_tests": "In tests on three to fourteen oxide cells each, other k-points, a higher cutoff or HSE06 moved the value at 300 K by under 2%. Twice the atoms moved Al₂O₃'s by 2%, and SiO₂'s by −1 ± 8%. VASP's force constants, with our own sum, agreed within 3% in two cells.", "at_300_k_w_per_m_k": 0.967, "its_standard_error_over_the_cells": 0.03, "by_cell_at_300_k_w_per_m_k": {"1": 1.03, "2": 0.837, "3": 0.957, "4": 0.993, "5": 1.02, "6": 0.968}, "thermal_diffusivity_at_300_k_mm2_per_s": 0.501, "by_temperature_w_per_m_k": {"100 K": 0.439, "150 K": 0.638, "200 K": 0.782, "250 K": 0.888, "300 K": 0.967, "400 K": 1.07, "500 K": 1.14, "600 K": 1.18}}, "minimum_thermal_conductivity": {"method": "Cahill and Pohl's formula, for comparison, with the speeds of sound from Voigt's averages of VASP's r²SCAN+rVV10 elastic constants. For those a learned potential proposed how the ions follow a strain.", "known_error": "For about 75 oxides and nitrides, the value at 300 K was a median 1.0 times the measured one, and 0.7 to 1.6 for eight in ten. Such cells' Young's moduli average about a fifth under the measured ones, so the speeds are probably a tenth low.", "longitudinal_and_transverse_speeds_km_per_s": [6.26, 3.61], "at_300_k_w_per_m_k": 1.1, "at_high_temperature_w_per_m_k": 1.3}, "thermodynamics": {"method": "Our harmonic sums over the same r²SCAN+rVV10 modes of our DFT code, at constant volume.", "known_error": "They weren't checked against measurements. They leave out anharmonicity, expansion, the glass transition and the configurational entropy.", "heat_capacity_j_per_g_k": {"100 K": 0.255, "150 K": 0.414, "200 K": 0.551, "250 K": 0.665, "300 K": 0.759, "400 K": 0.899, "500 K": 0.99, "600 K": 1.05}, "vibrational_entropy_at_300_k_j_per_k_and_mole_of_atoms": 13.9, "zero_point_energy_mev_per_atom": 98.5}, "vibrations": {"method": "Our sums over the same harmonic r²SCAN+rVV10 modes and Allen–Feldman diffusivities of our DFT code, with the cells pooled. A participation ratio is 1 where all atoms share a mode's energy equally.", "known_error": "They weren't checked against measurements. In four cells of various glasses, VASP's wavenumbers agreed within about 5 cm⁻¹ (root mean square). So small a cell describes the lowest band poorly, and overstates a localised mode's participation ratio.", "columns": ["per cent of the modes", "their mean diffusivity in mm²/s", "per cent of the conductivity at 300 K", "their mean participation ratio at Γ", "per cent of the infrared intensity at Γ, by the Born charges of every cell"], "by_wavenumber_per_cm": {"0 to 100": [4.6, 0.94, 14.0, 0.45, 0.2], "100 to 200": [11.9, 0.684, 25.2, 0.5, 1.2], "200 to 300": [13.1, 0.586, 22.1, 0.47, 2.9], "300 to 400": [13.5, 0.465, 16.3, 0.49, 6.5], "400 to 500": [11.1, 0.356, 9.0, 0.46, 8.9], "500 to 600": [7.9, 0.335, 5.0, 0.36, 7.0], "600 to 700": [7.5, 0.307, 3.6, 0.34, 8.4], "700 to 800": [7.8, 0.248, 2.4, 0.29, 10.1], "800 to 900": [5.7, 0.181, 1.0, 0.19, 11.6], "900 to 1000": [4.0, 0.102, 0.3, 0.09, 9.2], "1000 to 1100": [6.6, 0.158, 0.6, 0.14, 19.1], "1100 to 1200": [5.0, 0.258, 0.5, 0.13, 12.8], "1200 to 1300": [1.2, 0.169, 0.1, 0.05, 2.1]}}, "dielectric_response": {"method": "Perturbation theory in r²SCAN+rVV10 by our DFT code, on a shifted 2×2×2 mesh, with the ions' part from the harmonic modes at Γ. One soft mode can dominate that part in a cell, so these are medians over every cell.", "known_error": "These weren't themselves checked against measurements. In 356 oxide cells both constants were a median 2% above those of a method in VASP, whose static constant erred by about 25% against measured oxides. That one was 1.6 to 1.8 times too high for five of nine films with much La or Zr, and only 0.4 to 0.6 of the four highest measured constants, those of Nb₂O₅, SrTa₂O₆, LaLuO₃ and a bismuth borate.", "electronic_dielectric_constant": 2.39, "static_dielectric_constant": 5.58, "mean_born_charges_e": {"Al": 2.69, "O": -1.67, "Si": 3.15}}, "run_times": ["r²SCAN+rVV10 relaxation, perturbation theory with a field and Allen–Feldman sums in our DFT code, 6 runs (97 to 102 atoms): 381 to 432 s each on 16 vCPUs (AMD EPYC)."]}